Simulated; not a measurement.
{"formula": "NpIr2", "space_group": "Fd-3m", "property": "optical response and colour of a metal", "method": {"name": "r²SCAN", "program": "dft", "known_error": "In our tests on 21 metals, its reflectance near 633 nm missed the measured one by 4 percentage points in the median, but by 19 to 28 in copper, TiN and AuAl₂, and in an earlier test by 38 in VN."}, "notes": ["The spectrum is that of independent particles, without local fields or spin–orbit coupling. The free electrons' damping isn't calculated, but taken as 0.1 eV. The transitions between bands are smeared by 0.1 eV, and their lifetimes, which would smooth peaks and dips, are left out.", "A reflectance is a flat surface's at normal incidence, and the colour is that of its mirror reflection in daylight. They and ε are means over polarisations. The film is free-standing and has that mean ε, and the sunlight is AM1.5G. The sphere is far smaller than the wavelength, and a value for a range is a mean over photon energy.", "These are the figures of the magnetic order that is given, and can change much with that order. The plasma energy and colour can be far off if the moments are false. Correlation, which makes the electrons of a narrow f band heavier, is left out, so the real plasma energies are probably lower. r²SCAN misplaces the f levels of Np, so the transitions from or to them are unreliable.", "The lowest plasmon is taken as the first energy at which ε₁ rises through zero with an ε₂ under 2, or under 5 if that zero is sharp. The strongest peak of energy loss can lie far higher. Over 8 eV ε₁ often grazes zero, so the plasmon can be many eV wide, and another zero could have counted. Its energy hasn't been tested against measurement.", "The remaining notes are on the crystal's structure and ground state.", "A partly filled 5f shell has several states in r²SCAN, and a calculation can end in one that is up to 0.1 eV per atom above the lowest, with another gap and another ranking of the magnetic orders. In our tests, r²SCAN's volumes for metals with moments on uranium, plutonium or americium ran from 6% too small to 15% too large.", "The ground state's moments on neptunium are the spins alone, without the orbital moments that spin–orbit coupling brings. The real moments on neptunium, and their order, may be quite different, and in many such metals they vanish.", "DFT can miss strong correlation in the 5f bands of neptunium, so the real states at the Fermi level may be quite different.", "r²SCAN can give a metal moments that are too large, or that the real one lacks, and can choose the wrong order."], "values": {"unscreened_plasma_energy_of_free_electrons_eV": 3.7, "lowest_plasmon_eV": 14.58, "interband_onset_eV": null, "reflectance_percent": {"450 nm": 60, "550 nm": 61, "633 nm": 66, "650 nm": 66}, "permittivity_at_633_nm": {"ε1": -7.6, "ε2": 36}, "interband_ε2": {"0.5 eV": 96, "0.75 eV": 73, "1 eV": 53, "1.25 eV": 46, "1.5 eV": 38, "2 eV": 33, "3 eV": 18, "5 eV": 9.8}, "plasmonic_quality_−ε1/ε2_at_633_nm": 0.21, "colour_CIELAB": {"L*": 83, "a*": 1, "b*": 2, "C*": 2}, "sunlight_absorbed_by_an_opaque_piece_percent": 35, "daylight_through_a_10_nm_film_percent": 14, "absorption_of_a_small_sphere_in_water_um2_per_um3": {"400 to 700 nm": 11, "700 to 1350 nm": 3.3}, "mean_interband_ε2_from_800_to_2500_nm": 58}, "structure": {"origin_choice": 2, "cell": {"a": 7.569}, "sites": [["Np", "8a", 0.125, 0.125, 0.125], ["Ir", "16d", 0.5, 0.5, 0.5]], "relaxed_in": "r²SCAN", "starting_structure": "a measured one from the Crystallography Open Database"}, "ground_state": {"method": "r²SCAN", "program": "dft", "energy_above_hull_meV_per_atom": 0, "magnetic_order": "ferromagnetic"}, "notes_on_the_results": {"notes": ["The mean ε₁ first rises through zero at 1.43 eV, but with an ε₂ of 39 that is too damped to count as a plasmon. The lowest zero that is sharp, or has little loss, is the plasmon at 14.58 eV.", "The mean ε₂ of the transitions between bands is already over 1 at 0.3 eV, the lowest energy that is looked at, so no onset is given. A clear window, in which it stays under 1 just above the plasmon, is looked for only where the plasmon lies under 5 eV.", "The absorption of a small sphere of it in water has no strong, clear peak between 0.5 and 5 eV, but rises to 55 μm² per μm³ by 5 eV. The sphere's plasmon needs ε₁ near −3.5 and a small ε₂."]}, "run_times": {"this_property": ["r²SCAN single point with independent-particle optics (6 atoms, 1,024 k-points, 77 empty bands, spin-polarised): 4.9 min on 4 vCPUs (AMD EPYC)."]}}